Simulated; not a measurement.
{"formula": "BeO", "space_group": "P6_3/m", "property": "lattice thermal conductivity", "of": {"temperature_K": 300}, "method": {"name": "the phonons' Boltzmann equation with three-phonon, four-phonon and isotope scattering, and wave-like tunnelling between branches, on forces from r²SCAN", "program": "The DFT code, phono3py 4.13 and FourPhonon 1.3, with our own scripts for the force constants", "known_error": "In our test of r²SCAN near 300 K on 44 crystals that are bonded in three dimensions, it lay typically 13% above single crystals' measured values and 50% above polycrystals', and one in ten was off by a factor of 2."}, "notes": ["The conductivity is a mean over directions, for the perfect lattice as it is at 0 K, whether or not that survives to this temperature.", "The force constants were fitted to the forces in 90 randomly displaced supercells, with Born charges found by perturbation theory with r²SCAN.", "The strongest bonds set the cubic forces' share, which says little of a loosely held atom.", "The carriers' medians are weighted by the heat that each mode carries, and that of the free path needn't be the product of the other two. These medians follow whichever modes still carry the heat, so more scattering can raise them.", "The carriers' speed along a direction is only its part that way, and the figures that name no direction are of the mean.", "Branches are counted from the lowest at each wavevector.", "The phonons' mesh has 735 wavevectors, and a listed mode's share of the heat is that of all its equivalent wavevectors together. The modes nearest Γ also stand for the longer waves that the mesh misses, so their shares, and those of the lowest frequencies, depend on the mesh.", "Tunnelling between branches is in the conductivity, and is left out of the shares of the heat and of the medians.", "The grains' walls are taken to scatter every phonon. The values by axis within one grain include tunnelling.", "Wavevectors q are in the reciprocal axes of the conventional cell.", "The remaining notes are on the crystal's structure and ground state.", "The gap in r²SCAN is typically 20 to 30% too narrow, by our tests."], "caution": "The crystal's structure or ground state is in some doubt; see the notes after the results.", "values": {"conductivity_W_per_m_K": 83, "conductivity_by_axis_W_per_m_K": {"a": 57, "b": 57, "c": 140}, "isotopically_pure_conductivity_W_per_m_K": 84, "conductivity_in_100_nm_grains_W_per_m_K": 36, "conductivity_by_axis_within_one_100_nm_grain_W_per_m_K": {"a": 20, "b": 20, "c": 66}, "frequency_below_which_heat_is_carried_in_100_nm_grains_cm-1": {"50%": 243, "90%": 522}, "percent_of_heat_by_the_lowest_three_branches_in_100_nm_grains": 59, "lattice_thermal_diffusivity_mm2_per_s": 31, "isochoric_heat_capacity_MJ_per_m3_K": 2.69, "heat_carriers": {"median_free_path_nm": 150, "median_speed_km_per_s": 6.2, "median_lifetime_ps": 23, "percent_of_heat_capacity_that_carries_half_the_heat": 1.6}, "heat_carriers_along_the_best_direction": {"median_speed_km_per_s": 5.0, "median_lifetime_ps": 14, "percent_of_heat_capacity_that_carries_half_the_heat": 1.7}, "heat_carriers_along_the_worst_direction": {"median_speed_km_per_s": 5.0, "median_lifetime_ps": 33, "percent_of_heat_capacity_that_carries_half_the_heat": 0.35}, "frequency_below_which_heat_is_carried_cm-1": {"50%": 152, "90%": 346}, "percent_of_heat_by_frequency_cm-1": {"0 to 100": 30, "100 to 200": 32, "200 to 300": 22, "300 to 400": 8, "400 to 500": 2, "500 to 600": 3, "over 600": 2}, "percent_of_heat_by_branch": {"1": 26, "2": 33, "3": 19, "4": 5, "5": 4, "6": 2, "7 to 36": 11}, "modes_that_carry_the_most_heat": [{"branch": 2, "at": "q = (1/7, 0, 0)", "equivalent_wavevectors": 6, "frequency_cm-1": 56, "speed_km_per_s": 6.4, "lifetime_ps": 250, "percent_of_heat": 7.7}, {"branch": 3, "at": "q = (1/7, 0, 1/15)", "equivalent_wavevectors": 12, "frequency_cm-1": 134, "speed_km_per_s": 11, "lifetime_ps": 31, "percent_of_heat": 5.0}, {"branch": 1, "at": "q = (1/7, 0, 1/15)", "equivalent_wavevectors": 12, "frequency_cm-1": 74, "speed_km_per_s": 6.2, "lifetime_ps": 86, "percent_of_heat": 4.4}, {"branch": 3, "at": "q = (1/7, 0, 0)", "equivalent_wavevectors": 6, "frequency_cm-1": 93, "speed_km_per_s": 11, "lifetime_ps": 37, "percent_of_heat": 3.1}, {"branch": 1, "at": "q = (1/7, 0, 0)", "equivalent_wavevectors": 6, "frequency_cm-1": 52, "speed_km_per_s": 6.0, "lifetime_ps": 110, "percent_of_heat": 3.0}, {"branch": 2, "at": "q = (1/7, 0, 1/15)", "equivalent_wavevectors": 12, "frequency_cm-1": 78, "speed_km_per_s": 6.5, "lifetime_ps": 49, "percent_of_heat": 2.7}, {"branch": 2, "at": "q = (0, 0, 1/15)", "equivalent_wavevectors": 2, "frequency_cm-1": 53, "speed_km_per_s": 6.6, "lifetime_ps": 230, "percent_of_heat": 2.6}, {"branch": 1, "at": "q = (0, 0, 1/15)", "equivalent_wavevectors": 2, "frequency_cm-1": 53, "speed_km_per_s": 6.6, "lifetime_ps": 230, "percent_of_heat": 2.6}], "heat_capacity_weighted_anharmonic_linewidth_percent_of_frequency": 0.88, "cubic_forces_at_classical_thermal_displacements_percent_of_harmonic": 13, "four_phonon_percent_of_heat_carrying_phonons_scattering": 4, "tunnelling_percent_of_conductivity": 1}, "measured": ["Measured on BeO (P63mc): thermal conductivity 210 W/(m K) (300 K).", "Measured on BeO (bromellite, P63mc): thermal conductivity 370 W/(m K) (in the basal plane).", "Measured on BeO (alpha, P63mc): thermal conductivity 2.72 W/(cm K) (300 K).", "Measured on BeO (P63mc): thermal conductivity 209 W/(m K) (311 K).", "Measured on BeO (P63mc): thermal conductivity 250 W/(m K) (substrate)."], "structure": {"cell": {"a": 6.389, "c": 2.746}, "sites": [["Be", "6h", 0.0667, 0.4051, 0.25], ["O", "6h", 0.0907, 0.6866, 0.25]], "relaxed_in": "r²SCAN", "starting_structure": "a calculated one from the Alexandria database"}, "ground_state": {"method": "r²SCAN", "program": "dft", "energy_above_hull_meV_per_atom": 72, "magnetic_order": "none"}, "notes_on_the_results": {"notes": ["The conductivity would be 4% higher without four-phonon scattering, and 2% lower in the relaxation-time approximation.", "Our own correction for the longest sound waves, which phono3py's mesh samples poorly, gives 14% of the conductivity.", "By the fitted force constants, the lowest optical mode at Γ is 246 cm⁻¹, moving the atoms mostly perpendicular to c, with 76% of its kinetic energy on O and 24% on Be; and the lowest mode of the waves that double the cell, at M, is 122 cm⁻¹, moving the atoms mostly perpendicular to c, with 68% of its kinetic energy on O and 32% on Be. A mode can be low because its atoms are heavy, so these shares needn't show which atom is held most loosely.", "A separate calculation of its harmonic spectrum, by frozen waves, found no imaginary mode at its own wavevectors.", "The remaining notes are on the crystal's structure and ground state.", "The crystal lies 72 meV per atom above another structure of this formula, a measured one (COD 9008861) in space group P6_3mc."]}, "run_times": {"this_property": ["Drawing of randomly displaced supercells: 3 s on 4 vCPUs (Intel Xeon).", "r²SCAN single point, 90 runs: from 6 s (36 atoms, 2×2×2 k-mesh) to 16 s (60 atoms, 2×2×2 k-mesh) on 4 vCPUs (AMD EPYC), summing to 16 min.", "r²SCAN single point, 4 runs (60 atoms): from 5 s (10 k-points) to 8 s (12 k-points) on 16 vCPUs (AMD EPYC), summing to 26 s.", "r²SCAN DFPT permittivity and Born charges with their ground state (12 atoms, 144 k-points, further k-points of its own for the field's response): 7 s on 16 vCPUs (AMD EPYC).", "phono3py and FourPhonon, phonon Boltzmann transport with three-phonon scattering and randomly sampled four-phonon processes, after a fit of force constants to given forces (12 atoms, 735 three-phonon q-points): 2.6 min on 16 vCPUs (AMD EPYC).", "Together these used 1.9 vCPU-hours."]}}